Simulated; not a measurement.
{"formula": "Bi2O3", "space_group": "P-3m1", "property": "refractive index and optical absorption", "method": {"name": "r²SCAN with spin–orbit coupling, by independent particles, with the shift that would give HSE06's gap without the coupling, and without excitons, local fields or phonons", "program": "dft", "known_error": "In our tests it missed 15 measured gaps of compounds of Tl, Pb or Bi by 0.4 eV on average, mostly too low, and eight refractive indices were 4% too high."}, "notes": ["Each transition is smeared by 0.1 eV, which limits how well an onset is placed.", "The remaining notes are on the crystal's structure and ground state.", "The gap in r²SCAN is typically 20 to 30% too narrow, by our tests.", "With spin–orbit coupling a gap in r²SCAN is usually too narrow, so it needn't be nearer the real one than the gap without."], "values": {"refractive_index_at_long_wavelengths": 2.83, "electronic_permittivity": 8.01, "refractive_index_at_589_nm": 3.28, "refractive_index_at_589_nm_by_polarisation": {"across c": 3.3, "along c": 3.24}, "birefringence_at_long_wavelengths": 0.06, "birefringence_at_589_nm": 0.059, "abbe_number": null, "onset_of_direct_absorption_at_1_per_μm_eV": 2.13, "onset_above_band_gap_eV": 0.48, "onset_of_direct_absorption_at_10_per_μm_eV": 2.61, "direct_absorption_at_589_nm_per_μm": 0, "efficiency_of_an_ideal_solar_cell_0.5_μm_thick_by_direct_absorption_percent": 14.1}, "measured": ["Measured on Bi2O3 (P21/c): refractive index 2.45 (at 589 nm).", "Measured on Bi2O3 (cubic): refractive index 2.42 (at 589 nm).", "Measured on Bi2O3 (α (bismite), P21/c): refractive index 2.42 (at 589 nm).", "Measured on Bi2O3 (monoclinic, P21/c): refractive index 2.45 (at 589 nm, only one index listed).", "Measured on Bi2O3 (P21/c): refractive index 2.48 (at 580 nm)."], "structure": {"cell": {"a": 3.861, "c": 5.933}, "sites": [["Bi", "2d", "1/3", "2/3", 0.2443], ["O", "1a", 0, 0, 0], ["O", "2d", "1/3", "2/3", 0.6311]], "relaxed_in": "r²SCAN", "starting_structure": "a calculated one from the Alexandria database"}, "ground_state": {"method": "r²SCAN", "program": "dft", "energy_above_hull_meV_per_atom": 104, "magnetic_order": "none"}, "notes_on_the_results": {"notes": ["Every transition is moved up by 0.50 eV, which without the coupling would make the least direct gap 2.43 eV, as in HSE06. The coupling narrows r²SCAN's least direct gap by 0.30 eV, to 1.62 eV, which the shift makes 2.13 eV. It narrows r²SCAN's band gap by 0.34 eV, and the same change turns the 1.98 eV in HSE06 into 1.64 eV.", "Up to 9 eV, the mean ε₂, smoothed by 0.1 eV, has peaks of 11 at 4.2 eV, 8.1 at 5.8 eV and 8.5 at 7.8 eV.", "The mean index rises by 0.3076 from 656 to 486 nm, for an Abbe number of 7.4, which doesn't count, since the crystal absorbs at or near those wavelengths.", "Sunlight (AM1.5G) offers 24.3 mA/cm² above the band gap of 1.64 eV, of which a film 500 nm thick on a mirror, with no reflection at its front, absorbs 11.6 by direct transitions. With only the radiative loss of a perfect absorber with that gap, a film's efficiency would be 14.1%. With so indirect a gap a real film also absorbs with a phonon's help, as silicon does, and could be far more efficient.", "Without the coupling, by the same functional and shift, absorption would reach 1 per μm at 2.43 eV, which is 0.45 eV above its band gap of 1.98 eV; the index at 589 nm would be 2.92; a film's efficiency would be 10.5%.", "The remaining notes are on the crystal's structure and ground state.", "The crystal lies 104 meV per atom above another structure of this formula, a measured one (COD 1526458) in space group P2_1/c."]}, "run_times": {"this_property": ["r²SCAN single point, 2 runs (5 atoms): 3 s (144 k-points) and 7 s (700 k-points) on 4 vCPUs (Intel Xeon).", "HSE06 single point with band energies (5 atoms, 240 k-points, bands at 2 k-points): 12 s on 16 vCPUs (Intel Xeon).", "r²SCAN+SOC single point with band energies (5 atoms, 144 k-points, with a search for the band edges over many further k-points): 3 s on 16 vCPUs (Intel Xeon).", "r²SCAN+SOC single point with independent-particle optics (5 atoms, 240 k-points, 51,840-point k-mesh for the optics, 82 bands): 4.5 min on 16 vCPUs (AMD EPYC).", "r²SCAN single point with independent-particle optics (5 atoms, 240 k-points, 51,840-point k-mesh for the optics, 41 bands): 37 s on 16 vCPUs (AMD EPYC).", "r²SCAN single point with independent-particle optics (5 atoms, 245 k-points, 41 bands, k·p interpolation between the k-points): 15 s on 4 vCPUs (Intel Xeon).", "Together these used 87 vCPU-minutes."]}}